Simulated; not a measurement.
{"formula": "NbFeSb", "space_group": "F-43m", "property": "the elastic constants, and the bulk, shear and Young's moduli, in a hybrid", "method": {"name": "small strains in a hybrid, starting from the crystal as relaxed in B3LYP", "program": "dft", "run_in": "B3LYP", "as_run": ["The DFT code strained the relaxed crystal in B3LYP. Its stresses are corrected for a coarse k-mesh by runs of r²SCAN."], "in_general": "The crystal is strained slightly along each independent direction, in the hybrid that relaxed it and its own magnetic order. Each cell's atoms are relaxed on a coarse k-mesh, and r²SCAN's change of stress on a fine one corrects for that, except in a magnetic or correlated insulator, or where a strain nearly closes r²SCAN's gap. The moduli are Hill's means at 0 K. The DFT code relaxes the crystal and each strained cell's atoms, and gives the stresses. Our own scripts combine them and fit the constants."}, "notes": ["The DFT code strained the relaxed crystal in B3LYP. Its stresses are corrected for a coarse k-mesh by runs of r²SCAN."], "values": {"bulk_modulus_in_GPa": 169, "shear_modulus_in_GPa": 80, "Young's_modulus_in_GPa": 208}, "structure": {"cell": {"a": 5.961}, "sites": [["Nb", "4a", 0, 0, 0], ["Fe", "4c", 0.25, 0.25, 0.25], ["Sb", "4b", 0.5, 0.5, 0.5]], "relaxed_in": "B3LYP", "starting_structure": "a calculated one from the Materials Project"}, "notes_on_the_results": {"notes": ["Elastic constants in GPa (atoms relaxed under strains of about 1%): C₁₁ = 323, C₁₂ = 92.3, C₄₄ = 63.0.", "A polycrystal, by Hill's mean: bulk modulus 169 GPa, shear modulus 80.4 GPa, Young's modulus 208 GPa, Poisson's ratio 0.29.", "Held at B3LYP's lattice and not its own, and with its atoms relaxed, r²SCAN gives a bulk modulus of 165 GPa and a shear modulus of 84.2 GPa."]}, "run_times": {"this_calculation": ["r²SCAN relaxation in a fixed cell for the elastic constants, 3 runs (3 atoms, 1,024 k-points): from 6 s (1 step) to 18 s (3 steps) on 4 vCPUs, summing to 39 s.", "B3LYP relaxation in a fixed cell for the elastic constants, 2 runs (3 atoms, 5×5×5 k-mesh, 2 steps): 8 to 10 s each on 16 vCPUs (AMD EPYC).", "r²SCAN single point for the elastic constants, 4 runs (3 atoms): from 3 s (5×5×5 k-mesh) to 8 s (1,024 k-points) on 4 vCPUs, summing to 25 s.", "Together these used 9.1 vCPU-minutes."]}}